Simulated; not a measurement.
{"formula": "AgCrO4", "space_group": "P2_1/c", "property": "relaxed structure and formation energy", "method": {"name": "r²SCAN+rVV10", "program": "dft", "known_error": "On layered crystals in our tests, it missed measured formation enthalpies by 0.08 eV per atom and volumes by 1.9% on average. Its competing phases and elements may have used any of our builds. Put on one zero, their energies agreed within 0.13 meV per atom in nine of ten, but about one magnetic run in fifty ended in another state."}, "notes": ["A learned potential took the relaxation's first steps, and DFT finished it. No distortion of lower symmetry was looked for, except any that an order of spins or orbitals brings, so the crystal may be unstable against one.", "The hull is built from a list of measured and predicted phases of these elements, in the same method. Most of those were relaxed by a learned potential and then loosely by DFT, which in a few left the potential's cell as it was.", "In our tests the cohesive energies of 22 transition metals missed by 0.4 eV per atom on average, and a compound carries its elements' errors in proportion.", "A label such as O1 counts that element's sites, in the structure's order.", "The formation energy is relative to fcc Ag, antiferromagnetic bcc Cr and O₂ molecules.", "Without a U, the gap in r²SCAN+rVV10 of a compound with moments on an open d shell can be several times too narrow.", "r²SCAN+rVV10 can choose the wrong magnetic order, or give one to a crystal that really has none."], "caution": "Some of these results are doubtful; see the notes after them.", "structure": {"cell": {"a": 5.48, "b": 8.19, "c": 8.55, "beta": 124.51}, "sites": [["Ag", "4e", 0.0814, -0.0203, 0.3371], ["Cr", "4e", 0.3762, 0.1945, 0.1444], ["O", "4e", 0.2117, 0.0687, 0.9679], ["O", "4e", 0.1853, 0.1259, 0.5861], ["O", "4e", 0.3944, 0.1149, 0.3293], ["O", "4e", 0.2927, 0.7307, 0.2964]], "relaxed_in": "r²SCAN+rVV10", "before_relaxation": {"source": "a calculated one from the Alexandria database", "space_group": "P2_1/c", "cell": {"a": 5.518, "b": 9.038, "c": 8.871, "beta": 120.43}, "sites": [["Ag", "4e", 0.031, 0.0039, 0.3143], ["Cr", "4e", 0.3093, 0.2076, 0.1], ["O", "4e", 0.1048, 0.1069, 0.9251], ["O", "4e", 0.1684, 0.111, 0.5638], ["O", "4e", 0.3142, 0.1383, 0.2753], ["O", "4e", 0.3717, 0.712, 0.3638]]}}, "values": {"formation_energy_eV_per_atom": -1.227, "energy_above_hull_meV_per_atom": 66, "cohesive_energy_eV_per_atom": 4.28, "band_gap_eV": 0.25, "gap_is_direct": false, "least_direct_gap_eV": 0.35, "density_g_per_cm3": 4.7, "volume_Å3_per_atom": 13.17, "magnetic_order": "antiferromagnetic", "kind_of_order_is_decided_in_this_method": true, "net_moment_μB_per_formula_unit": 0.0, "dimensions_of_bonding": 3, "is_polar": false, "nearest_neighbours_Å": {"Cr–O": 1.61, "Ag–O": 2.07}, "neighbours": {"Ag": "7 O at 2.07 to 2.78 Å [distorted AgO₇ pentagonal bipyramid]", "Cr": "4 O at 1.61 to 1.71 Å [CrO₄ tetrahedron]", "O1": "1 Cr at 1.62 Å and 1 Ag at 2.19 Å (Cr–O–Ag 151°)", "O2": "1 Cr at 1.71 Å and 2 Ag at 2.10 and 2.22 Å", "O3": "1 Cr at 1.66 Å and 2 Ag at 2.07 and 2.78 Å", "O4": "1 Cr at 1.61 Å and 2 Ag at 2.46 and 2.66 Å"}, "shortest_distances_of_other_pairs_Å": {"Ag–Cr": 3.38, "Ag–Ag": 3.39}, "lowest_mixture_of_other_formulas": [{"formula": "Ag2Cr2O7", "space_group": "P-1", "share_of_atoms": 0.917, "formation_energy_eV_per_atom": -1.404, "structure_is_from": "the Materials Project"}, {"formula": "O2", "space_group": "C2/m", "share_of_atoms": 0.083, "formation_energy_eV_per_atom": -0.068, "structure_is_from": "the Materials Project"}], "energy_above_that_mixture_meV_per_atom": 66}, "notes_on_the_results": {"notes": ["The crystal's relaxation moved far from the starting structure.", "Through its 7 O, Ag shares edges with 2 Ag, and corners with 2 Ag and 7 Cr. Through its 4 O, Cr shares corners with 7 Ag.", "The crystal's strongest bonds, judged by their lengths, formed layers before its relaxation, and now form a three-dimensional network. A bond that joins them, Ag–O, has shortened from 3.14 to 2.46 Å.", "Another structure of this formula, one from the Materials Project in space group Cmcm, lies 6 meV per atom below the crystal. That structure has a formation energy of −1.233 eV per atom and 13.5 Å³ per atom, and is listed with 12 atoms in its primitive cell. On its own mesh of k-points, that structure's gap is zero in r²SCAN+rVV10 (a full calculation may find another magnetic order, and a gap that differs by about 1 eV).", "The band gap is indirect, from the zone-boundary point k = (0.5, 0, 0) to Γ. The least direct gap lies at a point near k = (0.34, 0.04, 0.03). Here k is in the reciprocal axes of the conventional cell."]}, "run_times": {"relaxation_and_ground_state": ["The learned potential PET-OMat, first guess at the structure, which DFT may not use (24 atoms): 11 s on 4 vCPUs (AMD EPYC).", "r²SCAN+rVV10 single point, 38 runs: from 8 s (24 atoms, 72 k-points, light settings) to 37 s (24 atoms, 120 k-points, spin-polarised) on 16 vCPUs (AMD EPYC), summing to 13 min.", "r²SCAN+rVV10 relaxation, 12 runs (24 atoms): from 19 s (72 k-points, spin-polarised, 2 steps) to 93 s (48 k-points, spin-polarised, 14 steps) on 16 vCPUs (AMD EPYC), summing to 10 min.", "r²SCAN+rVV10 single point with band energies, 2 runs (24 atoms, 120 k-points, spin-polarised): 40 s (bands at 30 k-points) and 86 s (bands at 149 k-points) on 16 vCPUs (AMD EPYC).", "Together these used 6.8 vCPU-hours."]}}